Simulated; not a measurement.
{"formula": "Sc2MoFe3", "space_group": "P6_3/mmc", "property": "Bader charges", "method": {"name": "r²SCAN, with Bader's analysis of the density", "program": "our DFT code", "known_error": "In our tests on over 100 crystals, our DFT code's and VASP's mean charges of an element differed by 0.01 e in the median, and by about 0.3 e at most, in perchlorates, where our DFT code's match a calculation with all the electrons."}, "notes": ["A Bader charge is not an oxidation state: in a salt it's usually smaller, and in an alloy it also counts how the atoms share the space.", "Our own script averages the atoms' charges, and gives any maximum of the density on a bond between two like atoms of a non-metal or metalloid to those atoms.", "Electrons between the atoms, as in an electride, count as an atom's unless the density has a maximum there.", "The remaining notes are on the crystal's structure and ground state.", "r²SCAN puts the magnetic metals Cr, Fe and Co too low in energy beside many of their compounds, so one that has been made can seem unstable, most of all where that element is among its competing phases.", "r²SCAN can give a metal moments that are too large, or that the real one lacks, and can choose the wrong order."], "values": {"mean_charges_e": {"Sc": 1.46, "Mo": -0.76, "Fe": -0.72}, "mean_basin_volumes_Å3": {"Sc": 11.1, "Mo": 20.7, "Fe": 16.5}}, "structure": {"cell": {"a": 5.11, "c": 8.162}, "sites": [["Sc", "4f", "1/3", "2/3", 0.0615], ["Mo", "2a", 0, 0, 0], ["Fe", "6h", 0.8279, 0.6558, 0.25]], "relaxed_in": "r²SCAN", "starting_structure": "a calculated one from the Alexandria database"}, "ground_state": {"method": "r²SCAN", "program": "our DFT code", "energy_above_hull_meV_per_atom": 78, "magnetic_order": "antiferromagnetic"}, "run_times": {"this_property": ["Our DFT code, r²SCAN single point with Bader charges (12 atoms, 600 k-points, spin-polarised): 51 s on 16 vCPUs (AMD EPYC)."]}}